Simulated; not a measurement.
{"formula": "RaAg2SnS4", "space_group": "I222", "property": "Mössbauer parameters", "of": {"nucleus": "119Sn"}, "method": {"name": "r²SCAN+rVV10", "program": "dft", "known_error": "In our tests its isomer shifts missed 27 measured ones by 0.12 mm/s on average, and its splittings were typically a quarter off, and too large for tin(II)."}, "notes": ["The parameters are for atoms at rest. Velocities are for the γ ray of 23.87 keV. The splitting has the sign of eQVzz, for the excited level's tabulated quadrupole moment Q of −132 mb (Stone, IAEA, INDC(NDS)-0833, 2021).", "The isomer shift is against CaSnO₃ or SnO₂, from the density at the nucleus by a straight line that is fitted to the measured shifts of 27 sites. How well it ranks similar crystals hasn't been tested.", "Spin–orbit coupling is left out, which can move the gradients at and beside Sn. In our tests it moved some heavy elements' by next to nothing, and Bi's in Bi₂Se₃ by over half.", "The remaining notes are on the crystal's structure and ground state.", "Nearly all the compounds of Ra from which the hull is built are copies of like elements' compounds, so a missing competing phase is likelier than usual.", "r²SCAN+rVV10 puts Cu's and Ag's filled d levels too high, so such a compound's gap is typically 0.6 to 1.1 eV too narrow, and can close."], "values": {"sites": {"Sn": {"isomer_shift_mm_per_s": 1.34, "quadrupole_splitting_mm_per_s": -0.02, "Vzz_1e21_V_per_m2": 0.27, "asymmetry": 0.17, "Vzz_axis": "along a"}}}, "structure": {"cell": {"a": 6.823, "b": 7.263, "c": 8.29}, "sites": [["Ag", "4i", 0, 0, 0.3155], ["Ra", "2b", 0.5, 0, 0], ["Sn", "2d", 0, 0.5, 0], ["S", "8k", 0.2029, 0.309, 0.168]], "relaxed_in": "r²SCAN+rVV10", "starting_structure": "a guess, made by putting other elements into another crystal's structure, with its cell estimated from like compounds, by learned potentials and a fit to DFT's volumes"}, "ground_state": {"method": "r²SCAN+rVV10", "program": "dft", "energy_above_hull_meV_per_atom": 0, "magnetic_order": "none"}, "notes_on_the_results": {"notes": ["By Löwdin's projections, Sn's valence shell holds 1.15 s and 1.99 p electrons, of which the p orbital along the axis of Vzz holds 0.67 electrons, and the two across it 0.66 each on average. These counts move charge from anions to cations, so they compare only between sites with like neighbours, and to about 0.03 electron. In our tests an imbalance of under 0.2 electron followed the gradient poorly. In a few test crystals an s electron was worth about +3.6 mm/s of shift, and a p electron −0.4."]}, "run_times": {"this_property": ["r²SCAN+rVV10 single point with electric field gradients (8 atoms, 192 k-points): 41 s on 4 vCPUs (Intel Xeon).", "r²SCAN+rVV10 single point (8 atoms, 192 k-points): 59 s on 4 vCPUs (Intel Xeon).", "Together these used 6.7 vCPU-minutes."]}}